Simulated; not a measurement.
{"formula": "LaPdCuGa", "space_group": "R3m", "property": "electric field gradients and quadrupole couplings", "method": {"name": "r²SCAN", "program": "our DFT code", "known_error": "In our tests on 74 crystals, 83 quadrupole couplings of various elements lay typically 10% from the measured ones, and within 25% four times in five, though small ones can be far off."}, "notes": ["The gradients are for atoms at rest. Vzz is the tensor's principal value of largest size. A coupling is the size of eQVzz/h, for the isotope's tabulated quadrupole moment Q (Stone, IAEA, INDC(NDS)-0833, 2021).", "The gradient at Pd is what is left of large parts that cancel. In our repeats of gradients over 0.3 × 10²¹ V/m² that passed our other checks, our DFT code's and VASP's sizes differed by over a quarter at 3 of 36 sites of Pd and 12 of 55 of Pt."], "caution": "Some of these results are doubtful; see the notes after them.", "structure": {"cell": {"a": 4.343, "c": 14.891}, "sites": [["La", "3a", 0, 0, 0], ["Pd", "3a", 0, 0, 0.2019], ["Cu", "3a", 0, 0, 0.7997], ["Ga", "3a", 0, 0, 0.4911]], "relaxed_in": "r²SCAN", "starting_structure": "a calculated one from the Alexandria database"}, "values": {"sites": {"La": {"Vzz_1e21_V_per_m2": -9.91, "asymmetry": 0.0, "isotope": "139La", "quadrupole_coupling_size_MHz": 49.3, "highest_NQR_line_MHz": 10.6}, "Pd": {"Vzz_1e21_V_per_m2": 12.2, "asymmetry": 0.0, "isotope": "105Pd", "quadrupole_coupling_size_MHz": 195, "highest_NQR_line_MHz": 58.6}, "Cu": {"Vzz_1e21_V_per_m2": 6.73, "asymmetry": 0.0, "Vzz_axis": "along c", "isotope": "63Cu", "quadrupole_coupling_size_MHz": 35.8, "highest_NQR_line_MHz": 17.9}, "Ga": {"Vzz_1e21_V_per_m2": 7.28, "asymmetry": 0.0, "isotope": "69Ga", "quadrupole_coupling_size_MHz": 30.1, "highest_NQR_line_MHz": 15.0}}}, "ground_state": {"method": "r²SCAN", "program": "our DFT code", "energy_above_hull_meV_per_atom": 75, "magnetic_order": "none"}, "notes_on_the_results": {"notes": ["By Löwdin's projections, Cu's d orbitals hold 9.71 electrons, and dxy + dx²−y² − (dxz + dyz)/2 − dz² is −0.02, with z along the axis of Vzz. These counts move charge from anions to cations, so they compare only between sites with like neighbours, and to about 0.03 electron. A positive imbalance makes Vzz more positive, but uneven p orbitals, which aren't counted, often outweigh it.", "At La, Pd and Ga, a coarser mesh of k-points may change the gradient by up to a quarter, or by 0.04 × 10²¹ V/m² where it is small."]}, "run_times": {"this_property": ["Our DFT code, r²SCAN single point with electric field gradients (4 atoms, 16,000 k-points): 44 s on 16 vCPUs (AMD EPYC).", "Our DFT code, r²SCAN single point with electric field gradients (4 atoms, 5,400 k-points): 68 s on 4 vCPUs (AMD EPYC).", "Our DFT code, r²SCAN single point (4 atoms, 2,700 k-points): 33 s on 4 vCPUs (AMD EPYC).", "Together these used 18 vCPU-minutes."]}}